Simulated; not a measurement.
{"formula": "BaSc2O4", "space_group": "C2/c", "property": "relaxed structure and formation energy", "method": {"name": "r²SCAN", "program": "dft", "known_error": "On oxides and halides in our tests, it missed measured formation enthalpies by 0.07 eV per atom and volumes by 1% on average. Its competing phases and elements may have used one too. Put on one zero, their energies agreed within 0.13 meV per atom in nine of ten, but about one magnetic run in fifty ended in another state."}, "notes": ["A learned potential took the relaxation's first steps, and DFT finished it. No distortion of lower symmetry was looked for, except any that an order of spins or orbitals brings, so the crystal may be unstable against one.", "The hull is built from a list of measured and predicted phases of these elements, in the same method. Most of those were relaxed by a learned potential and then loosely by DFT, which in a few left the potential's cell as it was.", "In our tests the cohesive energies of 22 transition metals missed by 0.4 eV per atom on average, and a compound carries its elements' errors in proportion.", "A label such as Ba1 counts that element's sites, in the structure's order.", "The formation energy is relative to bcc Ba, hcp Sc (ferromagnetic in r²SCAN, unlike the real metal; the moments lower that metal by about 40 meV per Sc atom) and O₂ molecules.", "The gap in r²SCAN is typically 20 to 30% too narrow, by our tests."], "structure": {"cell": {"a": 9.842, "b": 5.805, "c": 20.553, "beta": 90.11}, "sites": [["Ba", "4e", 0, 0.3856, 0.25], ["Ba", "8f", 0.1654, 0.1144, 0.6378], ["Sc", "8f", 0.0023, 0.3793, 0.4301], ["Sc", "8f", 0.1637, 0.1239, 0.9468], ["Sc", "8f", 0.1684, 0.1154, 0.8048], ["O", "4a", 0, 0, 0], ["O", "4e", 0, 0.9187, 0.25], ["O", "8f", 0.0678, 0.3436, 0.8764], ["O", "8f", 0.1071, 0.138, 0.3804], ["O", "8f", 0.1526, 0.4477, 0.9969], ["O", "8f", 0.1699, 0.3463, 0.1242], ["O", "8f", 0.2366, 0.3744, 0.7488]], "relaxed_in": "r²SCAN", "before_relaxation": {"source": "a measured one from the Crystallography Open Database", "space_group": "C2/c", "cell": {"a": 9.84, "b": 5.81, "c": 20.65, "beta": 90}, "sites": [["Ba", "4e", 0, 0.391, 0.25], ["Ba", "8f", 0.1656, 0.109, 0.6385], ["Sc", "8f", 0.0028, 0.383, 0.4303], ["Sc", "8f", 0.164, 0.119, 0.947], ["Sc", "8f", 0.1662, 0.108, 0.8031], ["O", "4a", 0, 0, 0], ["O", "4e", 0, 0.93, 0.25], ["O", "8f", 0.065, 0.339, 0.877], ["O", "8f", 0.103, 0.144, 0.379], ["O", "8f", 0.153, 0.443, 0.9975], ["O", "8f", 0.164, 0.347, 0.121], ["O", "8f", 0.236, 0.373, 0.748]]}}, "values": {"formation_energy_eV_per_atom": -3.602, "energy_above_hull_meV_per_atom": 0, "cohesive_energy_eV_per_atom": 6.67, "band_gap_eV": 4.43, "gap_is_direct": false, "least_direct_gap_eV": 4.47, "density_g_per_cm3": 4.94, "volume_Å3_per_atom": 13.98, "magnetic_order": "none", "dimensions_of_bonding": 3, "is_polar": false, "nearest_neighbours_Å": {"Sc–O": 2.01, "Ba–O": 2.67}, "neighbours": {"Ba1": "12 O at 2.71 to 3.22 Å [BaO₁₂ cuboctahedron]", "Ba2": "11 O at 2.67 to 3.44 Å and 7 Sc at 3.43 to 3.65 Å [1 more O at 3.86 Å]", "Sc1": "6 O (5 at 2.02 to 2.25 and 1 at 2.63 Å)", "Sc2": "6 O at 2.08 to 2.20 Å", "Sc3": "6 O at 2.01 to 2.22 Å [ScO₆ octahedron, uneven bonds, angles 78 to 96°]", "O1": "4 Sc (2 at 2.08 and 2 at 2.63 Å, the nearest two 180° apart) and 2 Ba at 3.33 Å", "O2 and O7": "2 Sc at 2.01 Å (169 to 172° apart) and 4 Ba at 2.71 to 3.09 Å", "O3, O4 and O6": "3 Sc at 2.02 to 2.22 Å and 3 Ba (1 at 2.67 to 2.69 and 2 at 3.08 to 3.22 Å)", "O5": "4 Sc (1 at 2.15, 2 at 2.18 and 1 at 2.25 Å) and 1 Ba at 3.44 Å"}, "shortest_distances_of_other_pairs_Å": {"Sc–Sc": 2.92}, "lowest_mixture_of_other_formulas": [{"formula": "Ba3Sc4O9", "space_group": "R-3", "share_of_atoms": 0.762, "formation_energy_eV_per_atom": -3.522, "structure_is_by_analogy": true}, {"formula": "Sc2O3", "space_group": "Ia-3", "share_of_atoms": 0.238, "formation_energy_eV_per_atom": -3.857, "structure_is_from": "the Materials Project"}], "energy_above_that_mixture_meV_per_atom": -1}, "measured": ["Measured at an unlisted temperature: a = 9.840 Å, b = 5.810 Å, c = 20.650 Å and β = 90.00° (Agafonov et al., Materials Research Bulletin, 1983; COD 1001251). The relaxed volume is 0.5% smaller. In the measured cell, the relaxed fractional coordinates put every atom within 0.09 Å of its measured place.", "Measured: volume 14.05 Å³/atom (diffraction).", "Measured: volume 14.01 Å³/atom (diffraction)."], "notes_on_the_results": {"notes": ["Through its 12 O, Ba1 shares faces with 6 Ba and 8 Sc, and corners with 6 Ba and 6 Sc. Through its 11 O, Ba2 shares faces with 3 Ba and 8 Sc, edges with 3 Sc, and corners with 10 Ba and 2 Sc. Through its 6 O, Sc1 shares faces with 3 Ba, edges with 1 Ba and 5 Sc, and corners with 2 Ba and 5 Sc (Sc–O–Sc 162 to 180°). Through its 6 O, Sc2 shares faces with 2 Ba and 1 Sc, edges with 2 Ba and 5 Sc, and corners with 3 Ba and 2 Sc (Sc–O–Sc 162 to 180°). Through its 6 O, Sc3 shares faces with 7 Ba and 1 Sc, and corners with 6 Sc (Sc–O–Sc 162 to 172°).", "Learned potentials relaxed some other structures of this formula and put them higher, and DFT didn't calculate them, so one may still be lower. The nearest are in space groups Pnma and Cmcm, and are estimated to lie about 45 and 80 meV per atom higher.", "The relaxed crystal is itself among the listed phases, one from the Materials Project, and the Materials Project or the COD lists a sample in its space group.", "No moments survive from a start with parallel spins.", "The band gap is indirect, from Γ to a point near k = (0, 0.31, 0). The least direct gap lies at Γ. Here k is in the reciprocal axes of the conventional cell."]}, "run_times": {"relaxation_and_ground_state": ["The learned potential PET-MAD, first guess at the structure, which DFT may not use (42 atoms): 16 s on 4 vCPUs (AMD EPYC).", "r²SCAN single point (42 atoms, 16 k-points, spin-polarised): 28 s on 4 vCPUs (Intel Xeon 6975P-C).", "r²SCAN single point (42 atoms, 64 k-points): 3 s on one H100 GPU.", "r²SCAN relaxation (42 atoms, 16 k-points, 5 steps): 36 s on 4 vCPUs (Intel Xeon Platinum 8488C).", "r²SCAN single point with band energies (42 atoms, 16 k-points, bands at 48 k-points): 23 s on 16 vCPUs (AMD EPYC).", "r²SCAN single point with band energies, 2 runs (42 atoms, 16 k-points): 23 s (bands at 17 k-points) and 55 s (bands at 23 k-points) on 4 vCPUs.", "Together these used 17 vCPU-minutes and 3 s of an H100."]}}